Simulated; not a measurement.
{"material": "amorphous P₀.₉Hf₀.₁O₂.₄₅ on GaN", "family": "amorphous insulators on GaN and silicon carbide", "design": {"channel": "GaN", "host": "P", "guest": "Hf", "share": 0.1, "nitrogen": 0}, "what": "one periodic stack of amorphous P₀.₉Hf₀.₁O₂.₄₅ and GaN(0001), with two interfaces", "formula": "Ga120Hf3H18N120O90P30", "method": "Quenched from the melt with the learned potential PET-MAD, and partly relaxed in r²SCAN with the channel's inner planes held. The barriers use this stack's line-up, HSE06 edges for the channel, and dielectric-dependent PBE0 edges for the vibrating glass. The channel is two mirrored halves, whose backs are capped with hydrogen and face each other across a gap.", "check_against_measurements": {"summary": "Barriers for holes were compared with 18 photoemission values from three groups, mostly of simple oxides on GaN. A change of insulator within one group's values was 0.63 eV off, against 1.03 eV for predicting no change, but among the metal oxides alone it was hardly better than predicting no change. Barriers for electrons failed the same check (1.6 eV off, no better than no change), and oxynitrides, the interface's own dipole and the other properties are unchecked.", "properties": {"barrier for holes": {"bar": "missed, with an error in a change of 0.63 eV, where 0.5 was allowed and predicting no change gives 1.03", "least_change_taken_as_resolved": "0.65 eV"}}, "failed": {"barrier for electrons": "an error in a change of 1.63 eV, against a bar of 0.50 and 1.60 for predicting no change"}}, "known_limit": "Against 12 measured cases on GaN and SiC, ten of this method's conduction edges were within about 0.8 eV, as often high as low. MgO's was about 3 eV too low, and that of an oxide of Al and Ti 1.5 eV too high. So a change in the barrier for electrons between insulators was no better than predicting none.", "caveats": ["By our own rule, a cell is partly crystallised if its cations' strongest Bragg peak is over half a perfect crystal's. Glassy ones have 0.15 to 0.4 of it, and some lie between.", "The hybrid's gaps of these glasses can miss those of real films by about 2 eV either way. Silica's is 9.9 eV against a measured 8.9 (Afanas'ev and Stesmans, 2000), and MgO's barriers on GaN are 2.3 eV for holes and 0.1 for electrons, against a measured 1.2 and 2.8 (Supardan and colleagues, 2019)."], "quench_ps": 13.8, "partly_crystallised": false, "strongest_bragg_peak_of_the_cations": 0.287, "barriers_ev": {"electrons": null, "holes": null}, "r2scan_gap_at_one_k_point_ev": 0.177, "largest_force_left_ev_angstrom": 0.384, "structure_from_learned_potential": {"lattice_angstrom": [[9.567, 5.524, 0.0], [-9.567, 5.524, 0.0], [0.0, 0.0, 51.063]], "sites_fractional": [["Ga", 0.004, 0.5034, 0.549], ["Ga", 0.1675, 0.8323, 0.5475], ["Ga", 0.0075, 0.0027, 0.5508], ["Ga", 0.1705, 0.3397, 0.5491], ["Ga", 0.3352, 0.6694, 0.5507], ["Ga", 0.3389, 0.1721, 0.5488], ["Ga", 0.5013, 0.5076, 0.5495], ["Ga", 0.6544, 0.8127, 0.5492], ["Ga", 0.5011, 0.0021, 0.5465], ["Ga", 0.6724, 0.337, 0.5476], ["Ga", 0.8294, 0.6651, 0.5503], ["Ga", 0.8321, 0.1593, 0.5488], ["N", 0.1689, 0.6664, 0.5355], ["N", 0.3343, 0.001, 0.5361], ["N", 0.1695, 0.1712, 0.5373], ["N", 0.3338, 0.5049, 0.5365], ["N", 0.4999, 0.835, 0.5368], ["N", 0.5065, 0.3348, 0.5363], ["N", 0.6689, 0.661, 0.534], ["N", 0.8308, 0.9895, 0.5391], ["N", 0.6715, 0.1688, 0.5365], ["N", 0.8384, 0.5031, 0.5371], ["N", 0.9991, 0.834, 0.5379], ["N", 0.9978, 0.3305, 0.5382], ["Ga", 0.1675, 0.6664, 0.4982], ["Ga", 0.3331, 0.0, 0.4981], ["Ga", 0.1671, 0.1673, 0.4988], ["Ga", 0.334, 0.5014, 0.4987], ["Ga", 0.4994, 0.8323, 0.4986], ["Ga", 0.5008, 0.334, 0.4984], ["Ga", 0.6668, 0.6655, 0.4975], ["Ga", 0.8329, 0.9973, 0.4994], ["Ga", 0.6677, 0.1674, 0.4981], ["Ga", 0.8344, 0.5015, 0.4987], ["Ga", 0.9989, 0.833, 0.4991], ["Ga", 0.0001, 0.3335, 0.499], ["N", 0.0, 0.5, 0.4861], ["N", 0.1667, 0.8333, 0.4861], ["N", 0.0, 0.0, 0.4861], ["N", 0.1667, 0.3333, 0.4861], ["N", 0.3333, 0.6667, 0.4861], ["N", 0.3333, 0.1667, 0.4861], ["N", 0.5, 0.5, 0.4861], ["N", 0.6667, 0.8333, 0.4861], ["N", 0.5, 0.0, 0.4861], ["N", 0.6667, 0.3333, 0.4861], ["N", 0.8333, 0.6667, 0.4861], ["N", 0.8333, 0.1667, 0.4861], ["Ga", 0.0, 0.5, 0.4477], ["Ga", 0.1667, 0.8333, 0.4477], ["Ga", 0.0, 0.0, 0.4477], ["Ga", 0.1667, 0.3333, 0.4477], ["Ga", 0.3333, 0.6667, 0.4477], ["Ga", 0.3333, 0.1667, 0.4477], ["Ga", 0.5, 0.5, 0.4477], ["Ga", 0.6667, 0.8333, 0.4477], ["Ga", 0.5, 0.0, 0.4477], ["Ga", 0.6667, 0.3333, 0.4477], ["Ga", 0.8333, 0.6667, 0.4477], ["Ga", 0.8333, 0.1667, 0.4477], ["N", 0.1667, 0.6667, 0.4352], ["N", 0.3333, 1.0, 0.4352], ["N", 0.1667, 0.1667, 0.4352], ["N", 0.3333, 0.5, 0.4352], ["N", 0.5, 0.8333, 0.4352], ["N", 0.5, 0.3333, 0.4352], ["N", 0.6667, 0.6667, 0.4352], ["N", 0.8333, 1.0, 0.4352], ["N", 0.6667, 0.1667, 0.4352], ["N", 0.8333, 0.5, 0.4352], ["N", 0.0, 0.8333, 0.4352], ["N", 1.0, 0.3333, 0.4352], ["Ga", 0.1667, 0.6667, 0.3969], ["Ga", 0.3333, 1.0, 0.3969], ["Ga", 0.1667, 0.1667, 0.3969], ["Ga", 0.3333, 0.5, 0.3969], ["Ga", 0.5, 0.8333, 0.3969], ["Ga", 0.5, 0.3333, 0.3969], ["Ga", 0.6667, 0.6667, 0.3969], ["Ga", 0.8333, 1.0, 0.3969], ["Ga", 0.6667, 0.1667, 0.3969], ["Ga", 0.8333, 0.5, 0.3969], ["Ga", 0.0, 0.8333, 0.3969], ["Ga", 1.0, 0.3333, 0.3969], ["N", 0.0, 0.5, 0.3844], ["N", 0.1667, 0.8333, 0.3844], ["N", 0.0, 0.0, 0.3844], ["N", 0.1667, 0.3333, 0.3844], ["N", 0.3333, 0.6667, 0.3844], ["N", 0.3333, 0.1667, 0.3844], ["N", 0.5, 0.5, 0.3844], ["N", 0.6667, 0.8333, 0.3844], ["N", 0.5, 0.0, 0.3844], ["N", 0.6667, 0.3333, 0.3844], ["N", 0.8333, 0.6667, 0.3844], ["N", 0.8333, 0.1667, 0.3844], ["Ga", 0.0, 0.5, 0.346], ["Ga", 0.1667, 0.8333, 0.346], ["Ga", 0.0, 0.0, 0.346], ["Ga", 0.1667, 0.3333, 0.346], ["Ga", 0.3333, 0.6667, 0.346], ["Ga", 0.3333, 0.1667, 0.346], ["Ga", 0.5, 0.5, 0.346], ["Ga", 0.6667, 0.8333, 0.346], ["Ga", 0.5, 0.0, 0.346], ["Ga", 0.6667, 0.3333, 0.346], ["Ga", 0.8333, 0.6667, 0.346], ["Ga", 0.8333, 0.1667, 0.346], ["N", 0.1667, 0.6667, 0.3335], ["N", 0.3333, 1.0, 0.3335], ["N", 0.1667, 0.1667, 0.3335], ["N", 0.3333, 0.5, 0.3335], ["N", 0.5, 0.8333, 0.3335], ["N", 0.5, 0.3333, 0.3335], ["N", 0.6667, 0.6667, 0.3335], ["N", 0.8333, 1.0, 0.3335], ["N", 0.6667, 0.1667, 0.3335], ["N", 0.8333, 0.5, 0.3335], ["N", 0.0, 0.8333, 0.3335], ["N", 1.0, 0.3333, 0.3335], ["H", 0.3333, 1.0, 0.3135], ["H", 0.1667, 0.1667, 0.3135], ["H", 0.3333, 0.5, 0.3135], ["H", 0.5, 0.8333, 0.3135], ["H", 0.6667, 0.6667, 0.3135], ["H", 0.6667, 0.1667, 0.3135], ["H", 0.8333, 0.5, 0.3135], ["H", 0.0, 0.8333, 0.3135], ["H", 1.0, 0.3333, 0.3135], ["Ga", 0.0012, 0.5007, 0.999], ["Ga", 0.1606, 0.8246, 0.9986], ["Ga", 0.0027, 0.9986, 0.0032], ["Ga", 0.1645, 0.3318, 0.0016], ["Ga", 0.3357, 0.6682, 0.0009], ["Ga", 0.3325, 0.1615, 0.9994], ["Ga", 0.4937, 0.494, 0.9997], ["Ga", 0.6674, 0.8349, 0.9987], ["Ga", 0.5047, 0.0021, 0.9971], ["Ga", 0.6701, 0.3338, 0.001], ["Ga", 0.8321, 0.665, 0.0026], ["Ga", 0.8356, 0.1609, 0.999], ["N", 0.1665, 0.6635, 0.0125], ["N", 0.33, 0.9923, 0.0105], ["N", 0.1681, 0.1667, 0.0137], ["N", 0.3316, 0.4992, 0.013], ["N", 0.5008, 0.8334, 0.0129], ["N", 0.5, 0.3298, 0.012], ["N", 0.6598, 0.6609, 0.0121], ["N", 0.8335, 0.9979, 0.0132], ["N", 0.6708, 0.1664, 0.0119], ["N", 0.8354, 0.4992, 0.0127], ["N", 0.002, 0.8299, 0.0143], ["N", 0.9968, 0.3318, 0.0113], ["Ga", 0.1668, 0.6666, 0.0506], ["Ga", 0.333, 0.9983, 0.0497], ["Ga", 0.1674, 0.1668, 0.0514], ["Ga", 0.3337, 0.5006, 0.051], ["Ga", 0.5006, 0.8339, 0.0506], ["Ga", 0.4998, 0.3329, 0.0506], ["Ga", 0.6649, 0.6662, 0.0505], ["Ga", 0.8325, 0.9996, 0.051], ["Ga", 0.6669, 0.1656, 0.0503], ["Ga", 0.834, 0.4997, 0.051], ["Ga", 0.0013, 0.8329, 0.0516], ["Ga", 0.999, 0.333, 0.0504], ["N", 0.0, 0.5, 0.0634], ["N", 0.1667, 0.8333, 0.0634], ["N", 0.0, 0.0, 0.0634], ["N", 0.1667, 0.3333, 0.0634], ["N", 0.3333, 0.6667, 0.0634], ["N", 0.3333, 0.1667, 0.0634], ["N", 0.5, 0.5, 0.0634], ["N", 0.6667, 0.8333, 0.0634], ["N", 0.5, 0.0, 0.0634], ["N", 0.6667, 0.3333, 0.0634], ["N", 0.8333, 0.6667, 0.0634], ["N", 0.8333, 0.1667, 0.0634], ["Ga", 0.0, 0.5, 0.1017], ["Ga", 0.1667, 0.8333, 0.1017], ["Ga", 0.0, 0.0, 0.1017], ["Ga", 0.1667, 0.3333, 0.1017], ["Ga", 0.3333, 0.6667, 0.1017], ["Ga", 0.3333, 0.1667, 0.1017], ["Ga", 0.5, 0.5, 0.1017], ["Ga", 0.6667, 0.8333, 0.1017], ["Ga", 0.5, 0.0, 0.1017], ["Ga", 0.6667, 0.3333, 0.1017], ["Ga", 0.8333, 0.6667, 0.1017], ["Ga", 0.8333, 0.1667, 0.1017], ["N", 0.1667, 0.6667, 0.1143], ["N", 0.3333, 1.0, 0.1143], ["N", 0.1667, 0.1667, 0.1143], ["N", 0.3333, 0.5, 0.1143], ["N", 0.5, 0.8333, 0.1143], ["N", 0.5, 0.3333, 0.1143], ["N", 0.6667, 0.6667, 0.1143], ["N", 0.8333, 1.0, 0.1143], ["N", 0.6667, 0.1667, 0.1143], ["N", 0.8333, 0.5, 0.1143], ["N", 0.0, 0.8333, 0.1143], ["N", 1.0, 0.3333, 0.1143], ["Ga", 0.1667, 0.6667, 0.1526], ["Ga", 0.3333, 1.0, 0.1526], ["Ga", 0.1667, 0.1667, 0.1526], ["Ga", 0.3333, 0.5, 0.1526], ["Ga", 0.5, 0.8333, 0.1526], ["Ga", 0.5, 0.3333, 0.1526], ["Ga", 0.6667, 0.6667, 0.1526], ["Ga", 0.8333, 1.0, 0.1526], ["Ga", 0.6667, 0.1667, 0.1526], ["Ga", 0.8333, 0.5, 0.1526], ["Ga", 0.0, 0.8333, 0.1526], ["Ga", 1.0, 0.3333, 0.1526], ["N", 0.0, 0.5, 0.1651], ["N", 0.1667, 0.8333, 0.1651], ["N", 0.0, 0.0, 0.1651], ["N", 0.1667, 0.3333, 0.1651], ["N", 0.3333, 0.6667, 0.1651], ["N", 0.3333, 0.1667, 0.1651], ["N", 0.5, 0.5, 0.1651], ["N", 0.6667, 0.8333, 0.1651], ["N", 0.5, 0.0, 0.1651], ["N", 0.6667, 0.3333, 0.1651], ["N", 0.8333, 0.6667, 0.1651], ["N", 0.8333, 0.1667, 0.1651], ["Ga", 0.0, 0.5, 0.2035], ["Ga", 0.1667, 0.8333, 0.2035], ["Ga", 0.0, 0.0, 0.2035], ["Ga", 0.1667, 0.3333, 0.2035], ["Ga", 0.3333, 0.6667, 0.2035], ["Ga", 0.3333, 0.1667, 0.2035], ["Ga", 0.5, 0.5, 0.2035], ["Ga", 0.6667, 0.8333, 0.2035], ["Ga", 0.5, 0.0, 0.2035], ["Ga", 0.6667, 0.3333, 0.2035], ["Ga", 0.8333, 0.6667, 0.2035], ["Ga", 0.8333, 0.1667, 0.2035], ["N", 0.1667, 0.6667, 0.216], ["N", 0.3333, 1.0, 0.216], ["N", 0.1667, 0.1667, 0.216], ["N", 0.3333, 0.5, 0.216], ["N", 0.5, 0.8333, 0.216], ["N", 0.5, 0.3333, 0.216], ["N", 0.6667, 0.6667, 0.216], ["N", 0.8333, 1.0, 0.216], ["N", 0.6667, 0.1667, 0.216], ["N", 0.8333, 0.5, 0.216], ["N", 0.0, 0.8333, 0.216], ["N", 1.0, 0.3333, 0.216], ["H", 0.3333, 1.0, 0.236], ["H", 0.1667, 0.1667, 0.236], ["H", 0.3333, 0.5, 0.236], ["H", 0.5, 0.8333, 0.236], ["H", 0.6667, 0.6667, 0.236], ["H", 0.6667, 0.1667, 0.236], ["H", 0.8333, 0.5, 0.236], ["H", 0.0, 0.8333, 0.236], ["H", 1.0, 0.3333, 0.236], ["O", 0.0215, 0.198, 0.8513], ["P", 0.5986, 0.8208, 0.9038], ["O", 0.7346, 0.8249, 0.9652], ["P", 0.1017, 0.0913, 0.7287], ["O", 0.2928, 0.1852, 0.9648], ["O", 0.147, 0.6855, 0.6247], ["O", 0.1108, 0.042, 0.845], ["O", 0.6983, 0.5578, 0.679], ["O", 0.7001, 0.3505, 0.9638], ["O", 0.6774, 0.744, 0.8986], ["P", 0.196, 0.0863, 0.6023], ["O", 0.5365, 0.2592, 0.9247], ["O", 0.8952, 0.8389, 0.9278], ["O", 0.5602, 0.9671, 0.6817], ["O", 0.3632, 0.6838, 0.9653], ["O", 0.2911, 0.6839, 0.5857], ["O", 0.2524, 0.2397, 0.6148], ["O", 0.7025, 0.3407, 0.585], ["O", 0.7676, 0.6433, 0.584], ["O", 0.8326, 0.1322, 0.5857], ["O", 0.8191, 0.6939, 0.6367], ["P", 0.3885, 0.9069, 0.6906], ["P", 0.4022, 0.219, 0.7287], ["O", 0.6064, 0.961, 0.9699], ["P", 0.3004, 0.32, 0.9557], ["O", 0.8906, 0.3172, 0.8349], ["O", 0.3127, 0.4774, 0.8894], ["P", 0.0121, 0.4818, 0.8322], ["P", 0.596, 0.2192, 0.9492], ["P", 0.7098, 0.0416, 0.948], ["O", 0.2041, 0.6535, 0.9291], ["O", 0.191, 0.3782, 0.5855], ["P", 0.3163, 0.352, 0.8957], ["O", 0.2743, 0.3051, 0.8335], ["Hf", 0.2284, 0.8647, 0.6478], ["O", 0.4671, 0.7166, 0.9223], ["P", 0.6576, 0.3446, 0.6124], ["O", 0.1001, 0.0504, 0.7571], ["O", 0.3104, 0.1024, 0.5834], ["O", 0.3084, 0.7757, 0.6727], ["O", 0.6702, 0.1487, 0.9348], ["O", 0.7391, 0.4297, 0.7178], ["O", 0.129, 0.8385, 0.7659], ["P", 0.167, 0.2015, 0.8501], ["O", 0.2856, 0.3008, 0.9251], ["O", 0.0501, 0.1822, 0.7205], ["O", 0.707, 0.9522, 0.9248], ["O", 0.4394, 0.447, 0.9639], ["Hf", 0.6354, 0.6498, 0.6081], ["O", 0.8302, 0.8157, 0.6801], ["O", 0.8247, 0.6807, 0.8224], ["O", 0.6675, 0.0531, 0.6238], ["O", 0.7404, 0.1414, 0.7171], ["O", 0.0423, 0.9465, 0.8006], ["P", 0.6962, 0.0944, 0.6908], ["P", 0.5295, 0.0431, 0.6117], ["O", 0.4057, 0.5082, 0.6169], ["P", 0.1528, 0.6734, 0.595], ["O", 0.1388, 0.7823, 0.9623], ["O", 0.6074, 0.69, 0.6514], ["O", 0.999, 0.966, 0.9679], ["P", 0.1499, 0.9627, 0.8224], ["P", 0.9684, 0.8295, 0.6925], ["O", 0.7443, 0.8876, 0.6061], ["O", 0.4608, 0.3559, 0.8903], ["O", 0.8589, 0.6942, 0.967], ["P", 0.0275, 0.8846, 0.771], ["O", 0.8501, 0.1345, 0.9614], ["P", 0.7985, 0.5306, 0.6973], ["O", 0.9191, 0.6812, 0.7053], ["P", 0.3182, 0.386, 0.5994], ["P", 0.963, 0.2957, 0.8608], ["O", 0.176, 0.3328, 0.965], ["P", 0.8247, 0.3484, 0.6592], ["P", 0.3646, 0.751, 0.9388], ["O", 0.0885, 0.4551, 0.8572], ["O", 0.8081, 0.0723, 0.6736], ["O", 0.3599, 0.0098, 0.6743], ["O", 0.1443, 0.7986, 0.5832], ["O", 0.9743, 0.6394, 0.9241], ["O", 0.4049, 0.898, 0.9362], ["O", 0.085, 0.8135, 0.8359], ["O", 0.7184, 0.4432, 0.8908], ["O", 0.0106, 0.9352, 0.7137], ["O", 0.5001, 0.1896, 0.7153], ["P", 0.7363, 0.6906, 0.6601], ["O", 0.0786, 0.1852, 0.6666], ["O", 0.6992, 0.2233, 0.6716], ["O", 0.9044, 0.7241, 0.8708], ["O", 0.6074, 0.4398, 0.6205], ["O", 0.0146, 0.5191, 0.9626], ["O", 0.9434, 0.5608, 0.8455], ["O", 0.4153, 0.3792, 0.5784], ["O", 0.8815, 0.8126, 0.7622], ["O", 0.7904, 0.3718, 0.631], ["O", 0.9473, 0.3188, 0.6569], ["P", 0.7879, 0.0377, 0.6092], ["O", 0.8778, 0.4855, 0.6746], ["O", 0.0682, 0.8483, 0.6714], ["O", 0.5615, 0.8835, 0.8827], ["O", 0.6306, 0.5218, 0.9257], ["O", 0.912, 0.1136, 0.6294], ["O", 0.5367, 0.0305, 0.5828], ["O", 0.4113, 0.3205, 0.7477], ["O", 0.4857, 0.1203, 0.9677], ["O", 0.548, 0.6838, 0.5762], ["O", 0.8863, 0.2508, 0.8852], ["Hf", 0.8175, 0.6667, 0.9055], ["O", 0.5454, 0.1888, 0.6206], ["P", 0.9469, 0.1694, 0.6586], ["P", 0.5933, 0.3993, 0.9079], ["P", 0.0764, 0.6498, 0.945], ["O", 0.0583, 0.04, 0.5875], ["O", 0.2494, 0.1248, 0.7166], ["O", 0.4054, 0.9309, 0.6246], ["O", 0.0267, 0.5347, 0.5852], ["P", 0.9258, 0.6958, 0.842], ["O", 0.2092, 0.2131, 0.8809], ["P", 0.8728, 0.8334, 0.9571], ["O", 0.3766, 0.8942, 0.7188], ["O", 0.2966, 0.029, 0.8162], ["O", 0.1824, 0.9957, 0.6254], ["O", 0.0841, 0.5345, 0.8077]]}, "structure_after_r2scan": {"lattice_angstrom": [[9.567, 5.524, 0.0], [-9.567, 5.524, 0.0], [0.0, 0.0, 51.063]], "sites_fractional": [["Ga", 0.0028, 0.5039, 0.5496], ["Ga", 0.1662, 0.8325, 0.5478], ["Ga", 0.0056, 0.0037, 0.5507], ["Ga", 0.1691, 0.34, 0.5491], ["Ga", 0.3345, 0.6701, 0.5514], ["Ga", 0.3365, 0.1716, 0.5489], ["Ga", 0.4993, 0.5073, 0.5497], ["Ga", 0.6529, 0.813, 0.5495], ["Ga", 0.4998, 0.0027, 0.5468], ["Ga", 0.6711, 0.3374, 0.5481], ["Ga", 0.8279, 0.666, 0.551], ["Ga", 0.8306, 0.1594, 0.5497], ["N", 0.1679, 0.6665, 0.5358], ["N", 0.333, 0.0012, 0.5362], ["N", 0.1684, 0.1718, 0.5371], ["N", 0.3329, 0.5059, 0.5366], ["N", 0.4986, 0.8356, 0.537], ["N", 0.5048, 0.3344, 0.5365], ["N", 0.6673, 0.6611, 0.5344], ["N", 0.8294, 0.9904, 0.5393], ["N", 0.6708, 0.1691, 0.5369], ["N", 0.8372, 0.5038, 0.5374], ["N", 0.998, 0.8346, 0.538], ["N", 0.9961, 0.3305, 0.5385], ["Ga", 0.1674, 0.6664, 0.4984], ["Ga", 0.3329, 1.0, 0.4982], ["Ga", 0.167, 0.1675, 0.4987], ["Ga", 0.3339, 0.5017, 0.4987], ["Ga", 0.4991, 0.8324, 0.4987], ["Ga", 0.5008, 0.334, 0.4986], ["Ga", 0.6669, 0.6655, 0.4977], ["Ga", 0.8326, 0.9975, 0.4995], ["Ga", 0.6677, 0.1676, 0.4983], ["Ga", 0.8344, 0.5017, 0.4989], ["Ga", 0.9986, 0.833, 0.4992], ["Ga", 0.9997, 0.3335, 0.4991], ["N", 0.0, 0.5, 0.4861], ["N", 0.1667, 0.8333, 0.4861], ["N", 0.0, 0.0, 0.4861], ["N", 0.1667, 0.3333, 0.4861], ["N", 0.3333, 0.6667, 0.4861], ["N", 0.3333, 0.1667, 0.4861], ["N", 0.5, 0.5, 0.4861], ["N", 0.6667, 0.8333, 0.4861], ["N", 0.5, 0.0, 0.4861], ["N", 0.6667, 0.3333, 0.4861], ["N", 0.8333, 0.6667, 0.4861], ["N", 0.8333, 0.1667, 0.4861], ["Ga", 0.0, 0.5, 0.4477], ["Ga", 0.1667, 0.8333, 0.4477], ["Ga", 0.0, 0.0, 0.4477], ["Ga", 0.1667, 0.3333, 0.4477], ["Ga", 0.3333, 0.6667, 0.4477], ["Ga", 0.3333, 0.1667, 0.4477], ["Ga", 0.5, 0.5, 0.4477], ["Ga", 0.6667, 0.8333, 0.4477], ["Ga", 0.5, 0.0, 0.4477], ["Ga", 0.6667, 0.3333, 0.4477], ["Ga", 0.8333, 0.6667, 0.4477], ["Ga", 0.8333, 0.1667, 0.4477], ["N", 0.1667, 0.6667, 0.4352], ["N", 0.3333, 1.0, 0.4352], ["N", 0.1667, 0.1667, 0.4352], ["N", 0.3333, 0.5, 0.4352], ["N", 0.5, 0.8333, 0.4352], ["N", 0.5, 0.3333, 0.4352], ["N", 0.6667, 0.6667, 0.4352], ["N", 0.8333, 1.0, 0.4352], ["N", 0.6667, 0.1667, 0.4352], ["N", 0.8333, 0.5, 0.4352], ["N", 0.0, 0.8333, 0.4352], ["N", 1.0, 0.3333, 0.4352], ["Ga", 0.1667, 0.6667, 0.3969], ["Ga", 0.3333, 1.0, 0.3969], ["Ga", 0.1667, 0.1667, 0.3969], ["Ga", 0.3333, 0.5, 0.3969], ["Ga", 0.5, 0.8333, 0.3969], ["Ga", 0.5, 0.3333, 0.3969], ["Ga", 0.6667, 0.6667, 0.3969], ["Ga", 0.8333, 1.0, 0.3969], ["Ga", 0.6667, 0.1667, 0.3969], ["Ga", 0.8333, 0.5, 0.3969], ["Ga", 0.0, 0.8333, 0.3969], ["Ga", 1.0, 0.3333, 0.3969], ["N", 0.0, 0.5, 0.3844], ["N", 0.1667, 0.8333, 0.3844], ["N", 0.0, 0.0, 0.3844], ["N", 0.1667, 0.3333, 0.3844], ["N", 0.3333, 0.6667, 0.3844], ["N", 0.3333, 0.1667, 0.3844], ["N", 0.5, 0.5, 0.3844], ["N", 0.6667, 0.8333, 0.3844], ["N", 0.5, 0.0, 0.3844], ["N", 0.6667, 0.3333, 0.3844], ["N", 0.8333, 0.6667, 0.3844], ["N", 0.8333, 0.1667, 0.3844], ["Ga", 0.0, 0.5, 0.346], ["Ga", 0.1667, 0.8333, 0.346], ["Ga", 0.0, 0.0, 0.346], ["Ga", 0.1667, 0.3333, 0.346], ["Ga", 0.3333, 0.6667, 0.346], ["Ga", 0.3333, 0.1667, 0.346], ["Ga", 0.5, 0.5, 0.346], ["Ga", 0.6667, 0.8333, 0.346], ["Ga", 0.5, 0.0, 0.346], ["Ga", 0.6667, 0.3333, 0.346], ["Ga", 0.8333, 0.6667, 0.346], ["Ga", 0.8333, 0.1667, 0.346], ["N", 0.1667, 0.6667, 0.3335], ["N", 0.3333, 1.0, 0.3335], ["N", 0.1667, 0.1667, 0.3335], ["N", 0.3333, 0.5, 0.3335], ["N", 0.5, 0.8333, 0.3335], ["N", 0.5, 0.3333, 0.3335], ["N", 0.6667, 0.6667, 0.3335], ["N", 0.8333, 1.0, 0.3335], ["N", 0.6667, 0.1667, 0.3335], ["N", 0.8333, 0.5, 0.3335], ["N", 0.0, 0.8333, 0.3335], ["N", 1.0, 0.3333, 0.3335], ["H", 0.3333, 1.0, 0.3135], ["H", 0.1667, 0.1667, 0.3135], ["H", 0.3333, 0.5, 0.3135], ["H", 0.5, 0.8333, 0.3135], ["H", 0.6667, 0.6667, 0.3135], ["H", 0.6667, 0.1667, 0.3135], ["H", 0.8333, 0.5, 0.3135], ["H", 0.0, 0.8333, 0.3135], ["H", 1.0, 0.3333, 0.3135], ["Ga", 0.0013, 0.5033, 0.9986], ["Ga", 0.1602, 0.8265, 0.9986], ["Ga", 0.003, 0.0012, 0.0034], ["Ga", 0.1644, 0.3339, 0.0017], ["Ga", 0.336, 0.6707, 0.0007], ["Ga", 0.3337, 0.1642, 0.9989], ["Ga", 0.4934, 0.496, 0.9999], ["Ga", 0.6672, 0.8367, 0.9993], ["Ga", 0.5047, 0.0055, 0.9974], ["Ga", 0.6701, 0.3371, 0.001], ["Ga", 0.832, 0.6676, 0.0023], ["Ga", 0.8349, 0.1634, 0.9992], ["N", 0.1667, 0.6654, 0.0124], ["N", 0.3298, 0.9946, 0.0105], ["N", 0.1687, 0.1689, 0.0137], ["N", 0.3317, 0.5019, 0.0131], ["N", 0.5012, 0.8357, 0.0129], ["N", 0.4999, 0.3319, 0.0122], ["N", 0.66, 0.6627, 0.0122], ["N", 0.8336, 0.0007, 0.0134], ["N", 0.671, 0.1698, 0.012], ["N", 0.8361, 0.5024, 0.0126], ["N", 0.0019, 0.8321, 0.0142], ["N", 0.9969, 0.3343, 0.0114], ["Ga", 0.1667, 0.6668, 0.0505], ["Ga", 0.3328, 0.9987, 0.0496], ["Ga", 0.1675, 0.1672, 0.0513], ["Ga", 0.3336, 0.501, 0.051], ["Ga", 0.5004, 0.834, 0.0505], ["Ga", 0.4997, 0.3331, 0.0505], ["Ga", 0.665, 0.6662, 0.0506], ["Ga", 0.8326, 0.0, 0.0511], ["Ga", 0.667, 0.1662, 0.0503], ["Ga", 0.8342, 0.5003, 0.0509], ["Ga", 0.0012, 0.8331, 0.0515], ["Ga", 0.9989, 0.3335, 0.0503], ["N", 0.0, 0.5, 0.0634], ["N", 0.1667, 0.8333, 0.0634], ["N", 0.0, 0.0, 0.0634], ["N", 0.1667, 0.3333, 0.0634], ["N", 0.3333, 0.6667, 0.0634], ["N", 0.3333, 0.1667, 0.0634], ["N", 0.5, 0.5, 0.0634], ["N", 0.6667, 0.8333, 0.0634], ["N", 0.5, 0.0, 0.0634], ["N", 0.6667, 0.3333, 0.0634], ["N", 0.8333, 0.6667, 0.0634], ["N", 0.8333, 0.1667, 0.0634], ["Ga", 0.0, 0.5, 0.1017], ["Ga", 0.1667, 0.8333, 0.1017], ["Ga", 0.0, 0.0, 0.1017], ["Ga", 0.1667, 0.3333, 0.1017], ["Ga", 0.3333, 0.6667, 0.1017], ["Ga", 0.3333, 0.1667, 0.1017], ["Ga", 0.5, 0.5, 0.1017], ["Ga", 0.6667, 0.8333, 0.1017], ["Ga", 0.5, 0.0, 0.1017], ["Ga", 0.6667, 0.3333, 0.1017], ["Ga", 0.8333, 0.6667, 0.1017], ["Ga", 0.8333, 0.1667, 0.1017], ["N", 0.1667, 0.6667, 0.1143], ["N", 0.3333, 1.0, 0.1143], ["N", 0.1667, 0.1667, 0.1143], ["N", 0.3333, 0.5, 0.1143], ["N", 0.5, 0.8333, 0.1143], ["N", 0.5, 0.3333, 0.1143], ["N", 0.6667, 0.6667, 0.1143], ["N", 0.8333, 1.0, 0.1143], ["N", 0.6667, 0.1667, 0.1143], ["N", 0.8333, 0.5, 0.1143], ["N", 0.0, 0.8333, 0.1143], ["N", 1.0, 0.3333, 0.1143], ["Ga", 0.1667, 0.6667, 0.1526], ["Ga", 0.3333, 1.0, 0.1526], ["Ga", 0.1667, 0.1667, 0.1526], ["Ga", 0.3333, 0.5, 0.1526], ["Ga", 0.5, 0.8333, 0.1526], ["Ga", 0.5, 0.3333, 0.1526], ["Ga", 0.6667, 0.6667, 0.1526], ["Ga", 0.8333, 1.0, 0.1526], ["Ga", 0.6667, 0.1667, 0.1526], ["Ga", 0.8333, 0.5, 0.1526], ["Ga", 0.0, 0.8333, 0.1526], ["Ga", 1.0, 0.3333, 0.1526], ["N", 0.0, 0.5, 0.1651], ["N", 0.1667, 0.8333, 0.1651], ["N", 0.0, 0.0, 0.1651], ["N", 0.1667, 0.3333, 0.1651], ["N", 0.3333, 0.6667, 0.1651], ["N", 0.3333, 0.1667, 0.1651], ["N", 0.5, 0.5, 0.1651], ["N", 0.6667, 0.8333, 0.1651], ["N", 0.5, 0.0, 0.1651], ["N", 0.6667, 0.3333, 0.1651], ["N", 0.8333, 0.6667, 0.1651], ["N", 0.8333, 0.1667, 0.1651], ["Ga", 0.0, 0.5, 0.2035], ["Ga", 0.1667, 0.8333, 0.2035], ["Ga", 0.0, 0.0, 0.2035], ["Ga", 0.1667, 0.3333, 0.2035], ["Ga", 0.3333, 0.6667, 0.2035], ["Ga", 0.3333, 0.1667, 0.2035], ["Ga", 0.5, 0.5, 0.2035], ["Ga", 0.6667, 0.8333, 0.2035], ["Ga", 0.5, 0.0, 0.2035], ["Ga", 0.6667, 0.3333, 0.2035], ["Ga", 0.8333, 0.6667, 0.2035], ["Ga", 0.8333, 0.1667, 0.2035], ["N", 0.1667, 0.6667, 0.216], ["N", 0.3333, 1.0, 0.216], ["N", 0.1667, 0.1667, 0.216], ["N", 0.3333, 0.5, 0.216], ["N", 0.5, 0.8333, 0.216], ["N", 0.5, 0.3333, 0.216], ["N", 0.6667, 0.6667, 0.216], ["N", 0.8333, 1.0, 0.216], ["N", 0.6667, 0.1667, 0.216], ["N", 0.8333, 0.5, 0.216], ["N", 0.0, 0.8333, 0.216], ["N", 1.0, 0.3333, 0.216], ["H", 0.3333, 1.0, 0.236], ["H", 0.1667, 0.1667, 0.236], ["H", 0.3333, 0.5, 0.236], ["H", 0.5, 0.8333, 0.236], ["H", 0.6667, 0.6667, 0.236], ["H", 0.6667, 0.1667, 0.236], ["H", 0.8333, 0.5, 0.236], ["H", 0.0, 0.8333, 0.236], ["H", 1.0, 0.3333, 0.236], ["O", 0.0093, 0.1987, 0.8547], ["P", 0.5951, 0.8334, 0.9036], ["O", 0.7321, 0.8317, 0.9654], ["P", 0.0942, 0.0984, 0.7311], ["O", 0.2886, 0.1886, 0.9647], ["O", 0.1439, 0.689, 0.6253], ["O", 0.0971, 0.0409, 0.8465], ["O", 0.6899, 0.5628, 0.6816], ["O", 0.7, 0.3602, 0.9639], ["O", 0.6724, 0.7549, 0.8985], ["P", 0.1875, 0.0889, 0.6022], ["O", 0.5344, 0.27, 0.925], ["O", 0.892, 0.8477, 0.9279], ["O", 0.5409, 0.9879, 0.6855], ["O", 0.3582, 0.6881, 0.965], ["O", 0.2892, 0.6853, 0.5864], ["O", 0.2471, 0.2415, 0.615], ["O", 0.6995, 0.3429, 0.5854], ["O", 0.7668, 0.6487, 0.5847], ["O", 0.8241, 0.13, 0.587], ["O", 0.8102, 0.691, 0.6386], ["P", 0.3767, 0.9548, 0.6913], ["P", 0.394, 0.2124, 0.7255], ["O", 0.6035, 0.9689, 0.9699], ["P", 0.299, 0.3246, 0.9557], ["O", 0.862, 0.312, 0.8467], ["O", 0.3036, 0.4792, 0.8891], ["P", 0.9765, 0.465, 0.8345], ["P", 0.5946, 0.2297, 0.9493], ["P", 0.7067, 0.0506, 0.9482], ["O", 0.1997, 0.6614, 0.9288], ["O", 0.189, 0.3801, 0.5853], ["P", 0.3108, 0.356, 0.8956], ["O", 0.2554, 0.3037, 0.834], ["Hf", 0.2148, 0.8693, 0.6481], ["O", 0.4625, 0.728, 0.9218], ["P", 0.6528, 0.3465, 0.6127], ["O", 0.1111, 0.0459, 0.7572], ["O", 0.3012, 0.1017, 0.5835], ["O", 0.2882, 0.806, 0.6795], ["O", 0.6665, 0.1571, 0.935], ["O", 0.748, 0.4398, 0.72], ["O", 0.0589, 0.8001, 0.7698], ["P", 0.1533, 0.1999, 0.8513], ["O", 0.2867, 0.3095, 0.9253], ["O", 0.0249, 0.1775, 0.726], ["O", 0.7043, 0.961, 0.9253], ["O", 0.4388, 0.4494, 0.9643], ["Hf", 0.6321, 0.6514, 0.6089], ["O", 0.8192, 0.8201, 0.6808], ["O", 0.8074, 0.6638, 0.823], ["O", 0.6541, 0.0491, 0.6245], ["O", 0.7294, 0.1622, 0.7192], ["O", 0.0202, 0.9546, 0.802], ["P", 0.6832, 0.1127, 0.6932], ["P", 0.5193, 0.0434, 0.612], ["O", 0.4001, 0.5092, 0.6172], ["P", 0.1511, 0.6757, 0.5955], ["O", 0.1329, 0.7859, 0.9625], ["O", 0.5981, 0.6891, 0.6522], ["O", 0.996, 0.9716, 0.9681], ["P", 0.1315, 0.9646, 0.8223], ["P", 0.96, 0.8385, 0.693], ["O", 0.7386, 0.8882, 0.608], ["O", 0.4573, 0.3637, 0.89], ["O", 0.8557, 0.7004, 0.9668], ["P", 0.9917, 0.8845, 0.7725], ["O", 0.8468, 0.1429, 0.9617], ["P", 0.7948, 0.539, 0.6992], ["O", 0.9149, 0.6912, 0.7059], ["P", 0.3152, 0.388, 0.5996], ["P", 0.9756, 0.3122, 0.8665], ["O", 0.176, 0.3392, 0.9653], ["P", 0.8187, 0.3577, 0.6602], ["P", 0.3592, 0.7585, 0.9388], ["O", 0.0907, 0.4604, 0.8542], ["O", 0.7864, 0.0773, 0.6758], ["O", 0.3549, 0.0398, 0.6695], ["O", 0.1433, 0.8006, 0.5835], ["O", 0.9684, 0.6472, 0.9241], ["O", 0.3981, 0.9055, 0.9375], ["O", 0.0695, 0.814, 0.8351], ["O", 0.7157, 0.4514, 0.8909], ["O", 0.0049, 0.9441, 0.7138], ["O", 0.489, 0.258, 0.7031], ["P", 0.7263, 0.6909, 0.6616], ["O", 0.0559, 0.177, 0.6703], ["O", 0.6899, 0.2362, 0.6727], ["O", 0.8946, 0.7353, 0.8705], ["O", 0.6022, 0.4416, 0.6205], ["O", 0.0104, 0.524, 0.9623], ["O", 0.9439, 0.5699, 0.8495], ["O", 0.4136, 0.3808, 0.5788], ["O", 0.8555, 0.8565, 0.7629], ["O", 0.7848, 0.374, 0.6313], ["O", 0.9377, 0.3217, 0.659], ["P", 0.7787, 0.0375, 0.6107], ["O", 0.8721, 0.4962, 0.6747], ["O", 0.057, 0.8563, 0.6713], ["O", 0.5614, 0.9015, 0.883], ["O", 0.6242, 0.5309, 0.9253], ["O", 0.8969, 0.114, 0.6319], ["O", 0.5285, 0.032, 0.5832], ["O", 0.4117, 0.247, 0.753], ["O", 0.4862, 0.1324, 0.9683], ["O", 0.546, 0.686, 0.5767], ["O", 0.9489, 0.2967, 0.8944], ["Hf", 0.8113, 0.6776, 0.9052], ["O", 0.5391, 0.191, 0.6207], ["P", 0.929, 0.1685, 0.6614], ["P", 0.5897, 0.4085, 0.9076], ["P", 0.0708, 0.6551, 0.9448], ["O", 0.051, 0.0457, 0.5872], ["O", 0.2372, 0.1531, 0.7152], ["O", 0.3935, 0.9319, 0.6248], ["O", 0.025, 0.5369, 0.5858], ["P", 0.9146, 0.6946, 0.8423], ["O", 0.2055, 0.214, 0.8817], ["P", 0.8698, 0.8398, 0.9572], ["O", 0.3615, 0.9802, 0.719], ["O", 0.2775, 0.0296, 0.8157], ["O", 0.1675, 0.9951, 0.625], ["O", 0.0002, 0.4817, 0.8067]]}, "definitions": "The barrier for holes is the channel's valence edge less the insulator's, and that for electrons is the insulator's conduction edge less the channel's. By our own rule, the glass's valence edge passes over one filled level for every 20 anions, which in oxides usually puts it 0.2 to 0.7 eV under the highest, and with nitrogen can put it further. Its conduction edge passes over up to as many empty levels that are spread over fewer than ten atoms.", "notes_on_the_results": {"why_null": "Most of this design's stacks have no gap, so charge can cross their interfaces and pin the line-up. The mean barriers are left null, as are those of each stack with no gap."}, "run_times": ["r²SCAN and HSE06 on the channel's crystal (4 atoms): 11 s on 16 vCPUs (Intel Xeon).", "melt, quench and vibrations of the glass with PET-MAD, 6 runs (107 atoms): 2,508 to 2,619 s each on 4 vCPUs (AMD EPYC).", "r²SCAN relaxation of the glass in the DFT code, 6 runs (107 atoms): 429 to 899 s each on 16 vCPUs (AMD EPYC, Intel Xeon).", "levels of the glass in the DFT code, once with HSE06 and twice with dielectric-dependent PBE0, 6 runs (107 atoms): 278 to 500 s each on 16 vCPUs (AMD EPYC, Intel Xeon).", "melt and quench of the insulator on the channel with PET-MAD, 10 runs (291 atoms): 682 to 1,903 s each on 16 vCPUs (AMD EPYC, Intel Xeon).", "r²SCAN relaxation of the stack in the DFT code, 10 runs (381 atoms): 729 to 1,370 s each on 16 vCPUs (AMD EPYC, Intel Xeon)."]}